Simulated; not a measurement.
{"formula": "NbNi", "space_group": "R-3m", "property": "Bader charges", "method": {"name": "r²SCAN, with Bader's analysis of the density", "program": "our DFT code", "known_error": "In our tests on over 100 crystals, our DFT code's and VASP's mean charges of an element differed by 0.01 e in the median, and by about 0.3 e at most, in perchlorates, where our DFT code's match a calculation with all the electrons."}, "notes": ["Sites are numbered by element in the order of the structure's list, and are given only where an element's atoms differ by 0.05 e or more.", "A Bader charge is not an oxidation state: in a salt it's usually smaller, and in an alloy it also counts how the atoms share the space.", "Our own script averages the atoms' charges, and gives any maximum of the density on a bond between two like atoms of a non-metal or metalloid to those atoms.", "Electrons between the atoms, as in an electride, count as an atom's unless the density has a maximum there.", "The remaining notes are on the crystal's structure and ground state.", "r²SCAN can give a metal moments that are too large, or that the real one lacks, and can choose the wrong order."], "caution": "The crystal's structure or ground state is in some doubt; see the notes after the results.", "structure": {"cell": {"a": 4.876, "c": 53.11}, "sites": [["Nb", "3a", 0, 0, 0], ["Nb", "6c", 0, 0, 0.0842], ["Nb", "6c", 0, 0, 0.1725], ["Nb", "6c", 0, 0, 0.2246], ["Nb", "6c", 0, 0, 0.2737], ["Nb", "6c", 0, 0, 0.327], ["Nb", "6c", 0, 0, 0.4182], ["Ni", "3b", 0, 0, 0.5], ["Ni", "18h", 0.1641, 0.8359, 0.6269], ["Ni", "18h", 0.1669, 0.8331, 0.1293]], "relaxed_in": "r²SCAN", "starting_structure": "a calculated one from the Materials Project"}, "values": {"mean_charges_e": {"Nb": 0.67, "Ni": -0.67}, "charges_of_unlike_sites_e": {"Nb1": 0.49, "Nb2": 0.61, "Nb3": 0.88, "Nb4": 0.65, "Nb5": 0.72, "Nb6": 0.65, "Nb7": 0.6, "Ni1": -0.44, "Ni2": -0.73, "Ni3": -0.64}, "mean_basin_volumes_Å3": {"Nb": 15.1, "Ni": 13.0}}, "ground_state": {"method": "r²SCAN", "program": "our DFT code", "energy_above_hull_meV_per_atom": 11, "magnetic_order": "ferromagnetic", "kind_of_order_is_decided_in_this_method": false}, "notes_on_the_results": {"notes": ["The remaining notes are on the crystal's structure and ground state.", "The magnetic order is undecided, since the lowest states are too close to rank with confidence."]}, "run_times": {"this_property": ["Our DFT code, r²SCAN single point with Bader charges (26 atoms, 338 k-points, spin-polarised): 1.9 min on 16 vCPUs (AMD EPYC)."]}}